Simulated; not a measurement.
{"formula": "HgZrI4", "space_group": "C2/c", "property": "orbital make-up of the electronic states", "method": {"name": "r²SCAN+rVV10, with Löwdin's projections of the states", "program": "our DFT code", "known_error": "In our tests on 61 crystals, our DFT code and VASP agreed within 0.05 eV on a centre and 1 point on a share nine times in ten, but another choice of orbitals often changes a share by 10 to 60% of itself, and typically moves a centre by 0.1 eV, or by 0.3 for an early metal's d and 0.7 for a metal's p."}, "notes": ["Our DFT code projects the states on free atoms' orbitals, made orthogonal by Löwdin's method, and our own script averages over energy, so counts and shares are approximate.", "A shell's centre is the mean energy of the middle 80% of its filled states, over all its element's atoms, and its marks are the means around their 10% and 90% points. Its count includes its share of the bonds, so a formally empty shell has one too.", "Energies are from the valence-band top, and states are counted down to −17 eV. A shell may have gaps between its marks, so its centre is a mean and needn't be a level. Weight in a distant band can pull a mark far out, and the centre too.", "The shares of the highest filled and the lowest empty state are means over any states that are degenerate with them. Those within 0.3 eV can differ, since a flatter band nearby can outweigh that state.", "These states are calculated without spin–orbit coupling, which would split Hg 5d and I 5p.", "The remaining notes are on the crystal's structure and ground state.", "The gap of a halide in r²SCAN+rVV10 is typically 25 to 35% too narrow, by our tests."], "caution": "Some of these results are doubtful; see the notes after them.", "structure": {"cell": {"a": 10.41, "b": 15.741, "c": 7.002, "beta": 115.97}, "sites": [["Hg", "4e", 0, 0.0571, 0.25], ["Zr", "4e", 0, 0.5838, 0.25], ["I", "8f", 0.1749, 0.4397, 0.1974], ["I", "8f", 0.1837, 0.3035, 0.7072]], "relaxed_in": "r²SCAN+rVV10", "starting_structure": "a calculated one from the Alexandria database"}, "values": {"filled_shells": {"Hg 5d": {"electrons_per_atom": 10.0, "centre_eV": -4.49, "lower_mark_eV": -4.6, "upper_mark_eV": -4.4}, "Zr 4d": {"electrons_per_atom": 2.7, "centre_eV": null, "lower_mark_eV": null, "upper_mark_eV": -1.3}, "I 5p": {"electrons_per_atom": 5.2, "centre_eV": -2.22, "lower_mark_eV": -3.7, "upper_mark_eV": -0.9}}, "shares_within_0.3_eV_of_the_valence_band_top_percent": {"I 5p": 36, "Zr 4d": 3, "the rest": 61}, "shares_within_0.3_eV_of_the_conduction_band_bottom_percent": {"Zr 4d": 76, "I 5p": 19, "the rest": 5}, "shares_of_the_highest_filled_state_percent": {"I 5p": 31, "Zr 4d": 1, "the rest": 68}, "shares_of_the_lowest_empty_state_percent": {"Zr 4d": 75, "I 5p": 19, "the rest": 6}}, "ground_state": {"method": "r²SCAN+rVV10", "program": "our DFT code", "energy_above_hull_meV_per_atom": 84, "magnetic_order": "none"}, "notes_on_the_results": {"notes": ["Part of Zr 4d lies far down, among the s bands, which pull its lower mark down to −7.8 eV, and can pull its centre too, which comes out at −2.80 eV, so neither is given as a value.", "The rest of the states lies in shells that aren't named, such as most elements' outer s, or in no orbital, as between the atoms. At the valence-band top it is so large that the named shells are a poor description. Most metals' empty p shells aren't projected on, so their neighbours' counts and shares take in part of that weight."]}, "run_times": {"this_property": ["Our DFT code, r²SCAN+rVV10 single point with density of states (12 atoms, 36 k-points, 441-point k-mesh for the density of states): 79 s on 16 vCPUs (Intel Xeon)."]}}